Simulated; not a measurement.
{"formula": "HgCd3Te4", "space_group": "I-42m", "property": "Seebeck coefficient against doping and temperature", "of": {"carriers": "electrons"}, "method": {"name": "Boltzmann equation at a constant relaxation time, on r²SCAN's bands with spin–orbit coupling and without rVV10", "program": "The DFT code and BoltzTraP2 26.3.1", "known_error": "In our tests on 18 doped crystals with gaps under 1 eV in r²SCAN, it missed 76 measured coefficients by 24 μV/K in the median, and nine in ten by under 100."}, "notes": ["BoltzTraP2 interpolated the bands from 126 k-points that symmetry leaves distinct, and misses further points near the edges by about 1 meV.", "The undoped values hang on the gap, and the coefficient above all on the assumption that electrons and holes have the same relaxation time. At 300 and 600 K they hold only for a perfect crystal, since a real one's defects can outnumber so few carriers. At 300 K the coefficient can be tens of μV/K off, since the sums count no state over 18 kT from the Fermi level.", "Each mass is that of one parabolic band with as many electrons and the same conductivity or Seebeck coefficient. Those are of the electrons alone, and count the undoped crystal's own among them.", "The values without an axis are for grains of all orientations side by side.", "While one sign of carrier conducts, the coefficient depends on how the relaxation time changes with energy, and not on its length. The second set of values has scattering in proportion to the density of states, which in doped crystals missed measurements by more, nearly always falling short, and sometimes had the wrong sign.", "The highest power factor is sought among the dopings of 10¹⁷ to 10²¹ per cm³ that give the coefficient the carriers' own sign, and leave the Fermi level within 0.5 eV of the gap.", "Doping only moves the Fermi level in the static crystal's bands, which is crude at 10²¹ per cm³. Phonon drag and polarons are left out, and whether the crystal can be so doped or so heated isn't calculated.", "The remaining notes are on the crystal's structure and ground state.", "Without spin–orbit coupling, a narrow gap in r²SCAN+rVV10 of a compound of Sb, Te, Hg or Tl can be too wide as well as too narrow.", "With spin–orbit coupling a gap in r²SCAN+rVV10 is usually too narrow, so it needn't be nearer the real one than the gap without."], "caution": "Some of these results are doubtful; see the notes after them.", "values": {"net_doping_per_cm3": [1e+18, 1e+19, 1e+20, 1e+21], "seebeck_coefficient_microvolt_per_K": {"300 K": [-151, -49, null, null], "600 K": [-239, -96, null, null], "900 K": [-256, -139, null, null]}, "seebeck_coefficient_with_scattering_by_density_of_states_microvolt_per_K": {"300 K": [-97, -13, null, null], "600 K": [-170, -35, null, null], "900 K": [-207, -63, null, null]}, "seebeck_coefficient_by_axis_microvolt_per_K": {"a": {"300 K": [-151, -49, null, null], "600 K": [-239, -96, null, null], "900 K": [-256, -139, null, null]}, "c": {"300 K": [-150, -49, null, null], "600 K": [-239, -96, null, null], "900 K": [-255, -138, null, null]}}, "conductivity_over_relaxation_time_1e18_per_ohm_m_s": {"300 K": [0.39, 2.8, null, null], "600 K": [0.34, 2.6, null, null], "900 K": [0.36, 2.4, null, null]}, "conductivity_over_relaxation_time_by_axis_1e18_per_ohm_m_s": {"a": {"300 K": [0.39, 2.8, null, null], "600 K": [0.34, 2.6, null, null], "900 K": [0.36, 2.4, null, null]}, "c": {"300 K": [0.39, 2.7, null, null], "600 K": [0.33, 2.6, null, null], "900 K": [0.36, 2.4, null, null]}}, "undoped_seebeck_coefficient_microvolt_per_K": {"300 K": -679, "600 K": -324, "900 K": -211}, "undoped_seebeck_coefficient_with_scattering_by_density_of_states_microvolt_per_K": {"300 K": -847, "600 K": -413, "900 K": -270}, "undoped_seebeck_coefficient_by_axis_microvolt_per_K": {"a": {"300 K": -680, "600 K": -325, "900 K": -212}, "c": {"300 K": -677, "600 K": -323, "900 K": -210}}, "undoped_conductivity_over_relaxation_time_1e18_per_ohm_m_s": {"300 K": 4.9e-05, "600 K": 0.02, "900 K": 0.18}, "undoped_conductivity_over_relaxation_time_by_axis_1e18_per_ohm_m_s": {"a": {"300 K": 4.9e-05, "600 K": 0.02, "900 K": 0.19}, "c": {"300 K": 4.9e-05, "600 K": 0.02, "900 K": 0.18}}, "undoped_carriers_of_each_sign_per_cm3": {"300 K": 100000000000000.0, "600 K": 5e+16, "900 K": 5.4e+17}, "fermi_level_above_the_conduction_band_bottom_eV": {"300 K": [0.05, 0.22, null, null], "600 K": [0.0, 0.2, null, null], "900 K": [-0.05, 0.17, null, null]}, "conductivity_mass_in_electron_masses": {"300 K": [0.072, 0.1, null, null], "600 K": [0.084, 0.11, null, null], "900 K": [0.098, 0.12, null, null]}, "seebeck_mass_in_electron_masses": {"300 K": [0.061, 0.076, null, null], "600 K": [0.067, 0.08, null, null], "900 K": [0.075, 0.085, null, null]}, "highest_power_factor_over_relaxation_time_1e10_W_per_m_K2_s": {"300 K": 0.89, "600 K": 2.5, "900 K": 4.7}, "doping_at_that_power_factor_per_cm3": {"300 K": 1e+18, "600 K": 5e+18, "900 K": 1e+19}, "seebeck_coefficient_at_that_power_factor_microvolt_per_K": {"300 K": -131, "600 K": -130, "900 K": -121}, "gap_of_these_bands_eV": 0.52}, "structure": {"cell": {"a": 6.518, "c": 13.042}, "sites": [["Hg", "2a", 0, 0, 0], ["Cd", "2b", 0, 0, 0.5], ["Cd", "4d", 0, 0.5, 0.25], ["Te", "8i", 0.2494, 0.2494, 0.3747]], "relaxed_in": "r²SCAN+rVV10", "starting_structure": "a calculated one from the Alexandria database"}, "ground_state": {"method": "r²SCAN+rVV10", "program": "dft", "energy_above_hull_meV_per_atom": 3, "magnetic_order": "none"}, "notes_on_the_results": {"notes": ["The undoped crystal's own electrons and holes change the coefficient by 10 μV/K or more up to 10¹⁸ per cm³ at 900 K, and the second set's often at heavier doping and lower temperature too. Those values hang on the gap, and on giving electrons and holes the same relaxation time. r²SCAN usually makes a gap too narrow. HSE06 gives these bands a gap of 0.87 eV.", "The bands have a gap of 0.52 eV, against a gap of 0.78 eV without spin–orbit coupling.", "Within 0.3 eV of their bottom, the conduction bands have minima at Γ (one valley).", "A null Seebeck coefficient at one doping is where the Fermi level would lie over 0.5 eV beyond the gap, which wasn't calculated."]}, "run_times": {"this_property": ["r²SCAN single point, 2 runs (8 atoms): 5 s (32 k-points) and 15 s (147 k-points) on 4 vCPUs (Intel Xeon 6975P-C).", "r²SCAN single point with band energies, 2 runs (8 atoms, 75 k-points): 20 s (bands at 3 k-points) and 22 s (bands at 61 k-points) on 4 vCPUs (AMD EPYC).", "r²SCAN+SOC single point with band energies, 3 runs (8 atoms, 75 k-points): from 36 s (bands at 17 k-points) to 2.1 min (bands at 47 k-points) on 4 vCPUs, summing to 3.7 min.", "r²SCAN+SOC single point with band energies (8 atoms, 75 k-points, bands at 70 k-points): 4 s on one H100 GPU.", "BoltzTraP2, band interpolation and Boltzmann transport (8 atoms, 8 bands, 126 irreducible k-points): 6 s on 4 vCPUs (Intel Xeon).", "BoltzTraP2, band interpolation and search for valleys (8 atoms, 8 bands, 126 irreducible k-points): 5 s on 4 vCPUs (AMD EPYC).", "Together these used 20 vCPU-minutes and 4 s of an H100."]}}